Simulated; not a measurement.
{"property": "binding energies and charge levels of a defect pair", "host": "germanium", "formula": "Ge", "space_group": "Fd-3m", "defect": "Al on a site of Ge next to Bi on a site of Ge", "symbol": "Al_Ge–Bi_Ge", "method": "The defects' values and the gaps are calculated by DFT, and not measured. The main ones are the hybrid HSE06's, with r²SCAN's beside them where those were obtained. The program is the DFT code, a plane-wave PAW code, at 420 eV, with one mean-value k-point in each supercell. In every functional the cell is held at r²SCAN's lattice, and the host's sites and the distances between them are r²SCAN's. At each charge r²SCAN relaxed many starts in the small cell (sites, bonds made or broken, spins and random moves), and the best of those in the main cell. HSE06 then relaxed the best few at the charges that might be stable, with further starts where a carrier might settle on one atom. In the main cell the lowest states' energies add r²SCAN's change from that k-point to a 2×2×2 mesh. Charged cells have Kumagai and Oba's correction (Phys. Rev. B 89, 195205), by our own code, with the static permittivity. Band edges are the perfect crystal's in the same functional, a hybrid's from a coarse mesh plus r²SCAN's change to a fine one, and they aren't shifted to the measured gap. As a check of the size, r²SCAN's lowest structures were relaxed again in the large cell. There is no spin–orbit coupling, dispersion term or vibrational energy. Each run's spin is collinear and fixed. Open shells with no net spin were tried only on dangling bonds in a covalent crystal, or where some moments had turned over by themselves. Holes on separate anions were mostly tried only with parallel spins, so their net spin is undecided.", "known_error": "Against 60 measured levels of pairs, most of them in Si and none a deep one in an oxide, this method's HSE06 missed by 0.09 eV on average and by at most 0.42, so close levels or spins may be in the wrong order, and 14 of the 60 came out metastable or at or beyond a band's edge. Against 18 measured binding energies HSE06 missed by 0.21 eV on average and by at most 0.74, nearly always binding too strongly. Other functionals' values weren't checked against measurements. Levels in wide-gap oxides and nitrides are probably less sure, since they move with the share of exact exchange. The large cell moved about 95% of r²SCAN's levels and bindings by 0.09 eV or less, though it tends to move a layered host's further. Searching 61 defects again, with three times the random moves, found a lower state in HSE06 for 5 of them, by 0.2 to 0.5 eV, and at 7 of 183 stable charges.", "definitions": "The two parts are nearest neighbours of their kinds of site, and an interstitial lies beside its partner or on an atom beside it. A binding energy is the separate parts' energy less the pair's, so it's positive where they attract. At a fixed charge the parts share it in the cheapest way that their counted states allow, which may leave a hole (h⁺) or an electron (e⁻) to the crystal. At a given Fermi level each has its own stable charge, and electrons come and go at that level. A neutral defect is the lowest of its neutral state and its charged ones with their carriers given to the crystal, at the band's edge or self-trapped. Each charge has the lowest sites, shape and spin that were found for it, so a level may join states on unlike sites. Levels are thermodynamic. Stable charges, structures and unlabelled values are HSE06's. A level at or just beyond an edge is of a localised state, and may lie inside the real gap, above all where HSE06's is too narrow. Another functional's values are for the same charges, from its own valence band, and may lie outside its own gap. They're left out where no such state was obtained in it, or its lowest isn't counted. A state isn't counted if a carrier has over 30% of its weight spread on the far half of the atoms, so shallow, hydrogen-like levels are missing, and such a donor or acceptor shows as charged across the gap. Nor is one in which the host breaks down at an extreme charge, by joining its anions with more holes than the parts bring or by further atoms leaving their sites, though most that have a milder charge's shape do count, as do most pairs with v_O at +2. Such states weren't searched in full. A state's energy is its cell's less the perfect cell's, with its electrons exchanged at the valence band's top and no reservoir for its atoms. Its nearest atoms are in Å from its middle. An atom's moment is the spin in its share of the cell, which can be a neighbour's dangling bond's. A small v is a vacancy.", "notes_with_values_in_HSE06_unless_they_name_another_method": [], "band_gap_eV": {"HSE06": 0.75, "r2SCAN": 0.35}, "binding_energies": {"at_fixed_charge": [{"reaction": "Al_Ge(-1) + Bi_Ge(+1) → Al_Ge–Bi_Ge(0)", "binding_eV": {"HSE06": 0.41, "r2SCAN": 0.38, "r2SCAN_in_the_large_cell": 0.37}}], "by_fermi_level_in_HSE06": [{"fermi_level": "the valence band's top", "reaction": "Al_Ge(-1) + Bi_Ge(+1) → Al_Ge–Bi_Ge(0)", "binding_eV": {"HSE06": 0.41}}, {"fermi_level": "mid-gap", "reaction": "Al_Ge(-1) + Bi_Ge(+1) → Al_Ge–Bi_Ge(0)", "binding_eV": {"HSE06": 0.41}}, {"fermi_level": "the conduction band's bottom", "reaction": "Al_Ge(-1) + Bi_Ge(+1) → Al_Ge–Bi_Ge(0)", "binding_eV": {"HSE06": 0.41}}], "between_neutral_defects_in_HSE06": {"binding_eV": {"HSE06": 1.15}, "with_their_carriers_in_the_crystal": ["Al_Ge(-1)", "Bi_Ge(+1)"]}, "further_apart_in_r2SCAN": {"charge": 0, "about": "Some pairings beyond nearest neighbours, on the nearest pair's kinds of site, each relaxed once at its spin, with no search. A negative energy means that it's bound more strongly.", "pairings": [{"sites_apart_Å": 4.01, "energy_above_the_nearest_pair_eV": {"r2SCAN": 0.15}}, {"sites_apart_Å": 4.71, "energy_above_the_nearest_pair_eV": {"r2SCAN": 0.16}}, {"sites_apart_Å": 5.68, "energy_above_the_nearest_pair_eV": {"r2SCAN": 0.21}}]}}, "stable_charges_in_HSE06": [0], "charge_transition_levels": [], "parts_alone": {"Al_Ge": {"stable_charges_in_HSE06": [-1], "charge_transition_levels": []}, "Bi_Ge": {"stable_charges_in_HSE06": [1], "charge_transition_levels": []}}, "states": [{"method": "HSE06, with r²SCAN's change to the finer mesh in its energy", "charge": 0, "stable_for_fermi_levels_eV": [0.0, 0.75], "net_spin_μB": 0, "structure": "One Bi lies on a 4-fold site of Ge, with 3 Ge at 2.68 Å and 1 Al at 2.69 Å. One Al lies on a 4-fold site of Ge, with 3 Ge at 2.43 Å and 1 Bi at 2.69 Å. Those two atoms are 2.69 Å apart.", "energy_eV": {"HSE06": -4345.616}, "of_which_Kumagai_Oba_correction_eV": 0, "nearest_atoms": ["Bi -0.78 -0.78 0.78", "Al 0.78 0.78 -0.78", "Ge -0.84 2.06 -2.06", "Ge 2.06 -0.84 -2.06", "Ge 2.06 2.06 0.84", "Ge -2.35 -2.35 -0.71", "Ge 0.71 -2.35 2.35", "Ge -2.35 0.71 2.35"]}], "search": {"charges_tried": [-2, -1, 0, 1, 2], "r2SCAN_relaxations_in_the_small_cell": 182, "r2SCAN_relaxations_in_the_main_cell": 7, "HSE06_relaxations": 1}, "host_crystal": {"lattice": "relaxed in r²SCAN", "primitive_cell_Å": ["0.0000 2.8377 -2.8377", "-2.8373 -2.8377 0.0000", "0.0000 2.8377 2.8377"], "atoms_Å": ["Ge -2.1280 0.7094 -2.1283", "Ge -0.7093 2.1283 2.1283"], "static_permittivity_in_r2SCAN_xx_yy_zz": [17.6, 17.6, 17.6], "supercells": {"small": {"atoms": 64, "nearest_image_Å": 11.3}, "main": {"atoms": 216, "nearest_image_Å": 17.0, "matrix": [[3, 6, 3], [3, 0, 3], [3, 0, -3]], "k_point": [0.23, -0.23, -0.25]}, "large": {"atoms": 440, "nearest_image_Å": 23.7}}}, "run_times": ["search of many r²SCAN relaxations, four at a time, in the small cell, 9 runs (64 atoms): 490 to 1,657 s each on 16 vCPUs (AMD EPYC).", "r²SCAN relaxation, in the main cell: 79 s on 32 vCPUs (AMD EPYC).", "r²SCAN relaxation, in the main cell, 10 runs: 6 to 11 s each on one H100.", "HSE06 band edges, in the primitive cell (2 atoms): 10 s on 32 vCPUs (AMD EPYC).", "r²SCAN band edges, in the primitive cell, 2 runs (2 atoms): 6 to 20 s each on 32 vCPUs (AMD EPYC).", "HSE06 relaxation, in the main cell, 2 runs: 16 to 19 s each on one H100.", "r²SCAN single point, in the main cell on 2×2×2 k-points: 239 s on 32 vCPUs (AMD EPYC).", "r²SCAN single point, in the main cell on 2×2×2 k-points, 5 runs: 11 s each on one H100.", "r²SCAN single point, in the main cell: 5 s on one H100.", "r²SCAN relaxation, in the large cell, 2 runs: 14 to 17 s each on one H100."]}